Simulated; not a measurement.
{"formula": "SrBi2O6", "space_group": "P-31m", "property": "relaxed structure and ground state", "method": {"name": "LAK", "program": "VASP 6.6.1", "in_general": "The crystal is relaxed with density functional theory in VASP, a plane-wave PAW code, using LAK, a meta-GGA functional, with spin. DFT starts from a learned potential's guess (PET-MAD or PET-OMat) where that lies near the starting structure, and from the starting structure too where the guess goes far. A few collinear magnetic orders are tried wherever a moment survives, and the relaxation keeps the starting symmetry unless such an order lowers it. All this is at 0 K, for perfectly ordered crystals, without zero-point energy, spin–orbit coupling, a Hubbard U or long-range dispersion forces. VASP gives the energies, forces and stresses, and our own optimiser moves the atoms and the cell, with the stress corrected for the finite cutoff."}, "values": {"volume_Å3_per_atom": 16.29, "density_g_per_cm3": 6.81, "formation_energy_eV_per_atom": -1.443, "band_gap_eV": 1.62, "least_direct_gap_eV": 1.88, "magnetic_order": "none"}, "structure": {"cell": {"a": 5.631, "c": 5.34}, "sites": [["Sr", "1a", 0, 0, 0], ["Bi", "2d", "1/3", "2/3", 0.5], ["O", "6k", 0.3707, 0, 0.2815]], "relaxed_in": "LAK", "starting_structure": "a measured one from the Crystallography Open Database", "before_relaxation": {"space_group": "P-31m", "cell": {"a": 5.541, "c": 5.34}, "sites": [["Sr", "1a", 0, 0, 0], ["Bi", "2d", "1/3", "2/3", 0.5], ["O", "6k", 0.3722, 0, 0.2764]]}}, "measured": ["Measured at an unlisted temperature: a = 5.541 Å and c = 5.340 Å (Kumada et al., Journal of Asian Ceramic Societies 2, 150, 2014; COD 1544910). The relaxed volume is 3.3% larger. In the measured cell, the relaxed fractional coordinates put every atom within 0.03 Å of its measured place."], "notes_on_the_results": {"notes": ["Relaxed SrBi₂O₆: space group P-31m, 9 atoms in the primitive cell, 16.29 Å³ per atom, 6.81 g/cm³", "Neighbours: Sr has 6 O at 2.57 Å [SrO₆ octahedron]. Bi has 6 O at 2.13 Å [BiO₆ octahedron, angles 80 to 95°]. O has 2 Bi at 2.13 Å (100° apart) and 1 Sr at 2.57 Å. The shortest Bi–Bi distance is 3.25 Å.", "Formation energy: −1.443 eV per atom, from fcc Sr (space group Fm-3m), rhombohedral Bi (space group R-3m) and O₂ molecules.", "Magnetism: no moments survive from a start with parallel spins.", "Band gap (LAK): 1.62 eV, indirect, from a point near k = (0.33, 0.33, 0.24) to Γ. The least direct gap is 1.88 eV, at Γ. Here k is in the reciprocal axes of the conventional cell."]}, "run_times": {"this_calculation": ["VASP, LAK single point, 2 runs (9 atoms): 87 s (4×4×4 k-mesh, spin-polarised, light settings) and 2.3 min (150 k-points) on 4 vCPUs (Intel Xeon).", "The learned potential PET-OMat, finite-difference Hessian to precondition DFT's relaxation (9 atoms): 11 s on 4 vCPUs (AMD EPYC).", "VASP, LAK relaxation (9 atoms, 4×4×4 k-mesh, 4 steps): 4.0 min on 4 vCPUs (Intel Xeon).", "VASP, LAK single point with band energies (9 atoms, 80 k-points, bands at 81 k-points): 5.5 min on 4 vCPUs (Intel Xeon).", "Together these used 54 vCPU-minutes."]}}